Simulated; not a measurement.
{"series": "On β-ZrF₄(100) with one added ZrF₄ unit, HL hands one L to one Zr atom, and leaves with one of the surface's halogen atoms", "what_changes": "the ligand L", "about": "These values are gathered from the members' own records, and the series may have further members that aren't given here. A pair of members is compared in the methods that have both. The methods disagree on it if two put it in opposite orders, each by more than any stated margin, and it's otherwise too close to tell if one is within that margin. Signs are counted likewise. A percentage is null where the mean size is within the margin. Agreement between methods doesn't show that they're right.", "quantities": [{"quantity": "the barrier from the lowest earlier minimum on the surface to the saddle, in eV", "methods_and_checks": ["A model of a step in thermal atomic layer etching. Materials and reagents are varied systematically, so this pair needn't be a known or workable etch. A star marks what is bound to the surface. Each gas is the one written molecule, though some would condense or form dimers, as those of Al and Ga do strongly. Plane-wave PAW DFT on slabs in the DFT code, with no zero-point terms. A learned potential proposed the structures, r²SCAN+rVV10 converged them, and any other method is a single point on those. This sort missed our check against the temperatures at which chlorosilanes begin to exchange Cl for F on fluoride powders, which tests only an order. Over 14 cases, the path's highest point over the free reagent in r²SCAN+rVV10 put 16 of 22 like pairs (73%) in the measured order, where the mark was 75% and chance gives 50%. No other reagent or sort of surface was tested. Si(CH₃)₄, which doesn't react, lay above SiCl₄ on 5 of the 5 fluorides that have both values, where the mark was 5 of 6. No single step's measured barrier was found. RPBE has no dispersion term, so can put a state that dispersion binds, as it does a large adsorbed molecule, far too high. The methods' agreement is therefore also counted without it. A search with twice the effort and another seed led DFT to a highest saddle or a product over 0.1 eV lower in 8 of 28 repeated cases (by up to 1.19 eV), and to another sort of outcome in 3. On bare oxides alone, it found a lower one in 4 of 7. "], "members": [{"member": "Br", "note": "F* + HBr → Br* + HF. H goes to a terminal F that isn't bonded to that Zr atom. In r²SCAN+rVV10 this path's own products lie 0.7 eV above the saddle. Its starting surface lies 0.1 eV above its lowest form. Its own record lists a doubt. It counts from the gas bound at another site. Its saddle is very loose, or another motion's.", "r²SCAN+rVV10": 0.32, "HSE06-D3(BJ)": 0.2, "rev-vdW-DF2": 0.18, "RPBE": -0.32, "ωB97M-V": 0.42}, {"member": "Cl", "note": "F* + HCl → Cl* + HF. H goes to a terminal F that isn't bonded to that Zr atom. In r²SCAN+rVV10 this path's own products lie 0.7 eV above the saddle. Its starting surface lies 0.1 eV above its lowest form. Its own record lists a doubt. It counts from the gas bound at another site. Its saddle is very loose, or another motion's.", "r²SCAN+rVV10": 0.32, "HSE06-D3(BJ)": 0.18, "rev-vdW-DF2": 0.14, "RPBE": -0.04, "ωB97M-V": 0.36}, {"member": "I", "note": "F* + HI → I* + HF. H goes to a terminal F that isn't bonded to that Zr atom. In r²SCAN+rVV10 this path's own products lie 0.6 eV above the saddle. Its starting surface lies 0.1 eV above its lowest form. Its own record lists a doubt. It counts from the gas bound at another site. Its saddle is very loose, or another motion's.", "r²SCAN+rVV10": 0.43, "HSE06-D3(BJ)": 0.29, "rev-vdW-DF2": 0.25, "RPBE": -0.27, "ωB97M-V": 0.53}, {"member": "acac", "note": "F* + Hacac → acac* + HF. acac is acetylacetonate. H goes to a terminal F that isn't bonded to that Zr atom. The path also pulls the metal atom from its site. The path starts after a move of one of the surface's F, whose barrier is unknown. In r²SCAN+rVV10 this path's own products lie 0.5 eV above the saddle. No path was converged up to one of its minima, so a higher saddle may lie there. Its path's highest saddle is another motion's."}, {"member": "hfac", "note": "F* + Hhfac → hfac* + HF. hfac is hexafluoroacetylacetonate. H goes to a terminal F of the same Zr atom. A learned potential found a lower route with no saddle. Its path's highest saddle is another motion's."}], "agreement": {"margin": 0.03, "all methods but RPBE": {"on_each_member's_sign": {"agree": 3, "disagree": 0}, "on_each_pair's_order": {"agree": 2, "disagree": 0, "too_close_to_tell": 1}}, "all methods": {"on_each_member's_sign": {"agree": 0, "disagree": 3}, "on_each_pair's_order": {"agree": 1, "disagree": 2}}, "HSE06-D3(BJ) against r²SCAN+rVV10": {"on_each_member's_sign": {"agree": 3, "disagree": 0}, "on_each_pair's_order": {"agree": 2, "disagree": 0, "too_close_to_tell": 1}, "mean_difference": -0.133, "mean_absolute_difference_as_percent_of_the_mean_size": 37.4, "mean_absolute_difference_in_changes_between_members_as_percent_of_their_mean_size": 18.2}, "rev-vdW-DF2 against r²SCAN+rVV10": {"on_each_member's_sign": {"agree": 3, "disagree": 0}, "on_each_pair's_order": {"agree": 2, "disagree": 0, "too_close_to_tell": 1}, "mean_difference": -0.167, "mean_absolute_difference_as_percent_of_the_mean_size": 46.7, "mean_absolute_difference_in_changes_between_members_as_percent_of_their_mean_size": 36.4}, "ωB97M-V against r²SCAN+rVV10": {"on_each_member's_sign": {"agree": 3, "disagree": 0}, "on_each_pair's_order": {"agree": 2, "disagree": 0, "too_close_to_tell": 1}, "mean_difference": 0.08, "mean_absolute_difference_as_percent_of_the_mean_size": 22.4, "mean_absolute_difference_in_changes_between_members_as_percent_of_their_mean_size": 54.5}, "RPBE against r²SCAN+rVV10": {"on_each_member's_sign": {"agree": 0, "disagree": 3}, "on_each_pair's_order": {"agree": 1, "disagree": 1, "too_close_to_tell": 1}, "mean_difference": -0.567, "mean_absolute_difference_as_percent_of_the_mean_size": 158.9, "mean_absolute_difference_in_changes_between_members_as_percent_of_their_mean_size": 309.1}}}, {"quantity": "the saddle's energy from the gas, in eV", "methods_and_checks": ["A model of a step in thermal atomic layer etching. Materials and reagents are varied systematically, so this pair needn't be a known or workable etch. A star marks what is bound to the surface. Each gas is the one written molecule, though some would condense or form dimers, as those of Al and Ga do strongly. Plane-wave PAW DFT on slabs in the DFT code, with no zero-point terms. A learned potential proposed the structures, r²SCAN+rVV10 converged them, and any other method is a single point on those. This sort missed our check against the temperatures at which chlorosilanes begin to exchange Cl for F on fluoride powders, which tests only an order. Over 14 cases, the path's highest point over the free reagent in r²SCAN+rVV10 put 16 of 22 like pairs (73%) in the measured order, where the mark was 75% and chance gives 50%. No other reagent or sort of surface was tested. Si(CH₃)₄, which doesn't react, lay above SiCl₄ on 5 of the 5 fluorides that have both values, where the mark was 5 of 6. No single step's measured barrier was found. RPBE has no dispersion term, so can put a state that dispersion binds, as it does a large adsorbed molecule, far too high. The methods' agreement is therefore also counted without it. A search with twice the effort and another seed led DFT to a highest saddle or a product over 0.1 eV lower in 8 of 28 repeated cases (by up to 1.19 eV), and to another sort of outcome in 3. On bare oxides alone, it found a lower one in 4 of 7. "], "members": [{"member": "Br", "note": "F* + HBr → Br* + HF. H goes to a terminal F that isn't bonded to that Zr atom. In r²SCAN+rVV10 this path's own products lie 0.7 eV above the saddle. Its starting surface lies 0.1 eV above its lowest form. Its own record lists a doubt. Its saddle is very loose, or another motion's.", "r²SCAN+rVV10": -0.32, "HSE06-D3(BJ)": -0.37, "rev-vdW-DF2": -0.25, "RPBE": -0.01, "ωB97M-V": -0.13}, {"member": "Cl", "note": "F* + HCl → Cl* + HF. H goes to a terminal F that isn't bonded to that Zr atom. In r²SCAN+rVV10 this path's own products lie 0.7 eV above the saddle. Its starting surface lies 0.1 eV above its lowest form. Its own record lists a doubt. Its saddle is very loose, or another motion's.", "r²SCAN+rVV10": -0.36, "HSE06-D3(BJ)": -0.4, "rev-vdW-DF2": -0.34, "RPBE": -0.11, "ωB97M-V": -0.2}, {"member": "I", "note": "F* + HI → I* + HF. H goes to a terminal F that isn't bonded to that Zr atom. In r²SCAN+rVV10 this path's own products lie 0.6 eV above the saddle. Its starting surface lies 0.1 eV above its lowest form. Its own record lists a doubt. Its saddle is very loose, or another motion's.", "r²SCAN+rVV10": -0.16, "HSE06-D3(BJ)": -0.28, "rev-vdW-DF2": -0.16, "RPBE": 0.05, "ωB97M-V": -0.03}, {"member": "acac", "note": "F* + Hacac → acac* + HF. acac is acetylacetonate. H goes to a terminal F that isn't bonded to that Zr atom. The path also pulls the metal atom from its site. The path starts after a move of one of the surface's F, whose barrier is unknown. In r²SCAN+rVV10 this path's own products lie 0.5 eV above the saddle. No path was converged up to one of its minima, so a higher saddle may lie there. Its path's highest saddle is another motion's."}, {"member": "hfac", "note": "F* + Hhfac → hfac* + HF. hfac is hexafluoroacetylacetonate. H goes to a terminal F of the same Zr atom. A learned potential found a lower route with no saddle. Its path's highest saddle is another motion's."}], "agreement": {"margin": 0.03, "all methods but RPBE": {"on_each_member's_sign": {"agree": 2, "disagree": 0, "too_close_to_tell": 1}, "on_each_pair's_order": {"agree": 2, "disagree": 0, "too_close_to_tell": 1}}, "all methods": {"on_each_member's_sign": {"agree": 1, "disagree": 1, "too_close_to_tell": 1}, "on_each_pair's_order": {"agree": 2, "disagree": 0, "too_close_to_tell": 1}}, "HSE06-D3(BJ) against r²SCAN+rVV10": {"on_each_member's_sign": {"agree": 3, "disagree": 0}, "on_each_pair's_order": {"agree": 2, "disagree": 0, "too_close_to_tell": 1}, "mean_difference": -0.07, "mean_absolute_difference_as_percent_of_the_mean_size": 25.0, "mean_absolute_difference_in_changes_between_members_as_percent_of_their_mean_size": 40.0}, "rev-vdW-DF2 against r²SCAN+rVV10": {"on_each_member's_sign": {"agree": 3, "disagree": 0}, "on_each_pair's_order": {"agree": 3, "disagree": 0}, "mean_difference": 0.03, "mean_absolute_difference_as_percent_of_the_mean_size": 10.7, "mean_absolute_difference_in_changes_between_members_as_percent_of_their_mean_size": 35.0}, "ωB97M-V against r²SCAN+rVV10": {"on_each_member's_sign": {"agree": 2, "disagree": 0, "too_close_to_tell": 1}, "on_each_pair's_order": {"agree": 3, "disagree": 0}, "mean_difference": 0.16, "mean_absolute_difference_as_percent_of_the_mean_size": 57.1, "mean_absolute_difference_in_changes_between_members_as_percent_of_their_mean_size": 30.0}, "RPBE against r²SCAN+rVV10": {"on_each_member's_sign": {"agree": 1, "disagree": 1, "too_close_to_tell": 1}, "on_each_pair's_order": {"agree": 3, "disagree": 0}, "mean_difference": 0.257, "mean_absolute_difference_as_percent_of_the_mean_size": 91.7, "mean_absolute_difference_in_changes_between_members_as_percent_of_their_mean_size": 50.0}}}, {"quantity": "the adsorption energy, in eV", "methods_and_checks": ["A model of a step in thermal atomic layer etching. Materials and reagents are varied systematically, so this pair needn't be a known or workable etch. A star marks what is bound to the surface. Each gas is the one written molecule, though some would condense or form dimers, as those of Al and Ga do strongly. Plane-wave PAW DFT on slabs in the DFT code, with no zero-point terms. A learned potential proposed the structures, r²SCAN+rVV10 converged them, and any other method is a single point on those. This sort missed our check against the temperatures at which chlorosilanes begin to exchange Cl for F on fluoride powders, which tests only an order. Over 14 cases, the path's highest point over the free reagent in r²SCAN+rVV10 put 16 of 22 like pairs (73%) in the measured order, where the mark was 75% and chance gives 50%. No other reagent or sort of surface was tested. Si(CH₃)₄, which doesn't react, lay above SiCl₄ on 5 of the 5 fluorides that have both values, where the mark was 5 of 6. No single step's measured barrier was found. RPBE has no dispersion term, so can put a state that dispersion binds, as it does a large adsorbed molecule, far too high. The methods' agreement is therefore also counted without it. A search with twice the effort and another seed led DFT to a highest saddle or a product over 0.1 eV lower in 8 of 28 repeated cases (by up to 1.19 eV), and to another sort of outcome in 3. On bare oxides alone, it found a lower one in 4 of 7. "], "members": [{"member": "Br", "note": "F* + HBr → Br* + HF. Its starting surface lies 0.1 eV above its lowest form. Its own record lists a doubt.", "r²SCAN+rVV10": -0.64, "HSE06-D3(BJ)": -0.57, "rev-vdW-DF2": -0.44, "RPBE": 0.3, "ωB97M-V": -0.55}, {"member": "Cl", "note": "F* + HCl → Cl* + HF. Its starting surface lies 0.1 eV above its lowest form. Its own record lists a doubt.", "r²SCAN+rVV10": -0.68, "HSE06-D3(BJ)": -0.58, "rev-vdW-DF2": -0.47, "RPBE": 0.24, "ωB97M-V": -0.56}, {"member": "I", "note": "F* + HI → I* + HF. Its starting surface lies 0.1 eV above its lowest form. Its own record lists a doubt.", "r²SCAN+rVV10": -0.59, "HSE06-D3(BJ)": -0.57, "rev-vdW-DF2": -0.4, "RPBE": 0.32, "ωB97M-V": -0.56}, {"member": "acac", "note": "F* + Hacac → acac* + HF. acac is acetylacetonate. Its starting surface lies 0.1 eV above its lowest form. Its own record lists a doubt.", "r²SCAN+rVV10": -1.95, "HSE06-D3(BJ)": -1.75, "rev-vdW-DF2": -1.56, "RPBE": 0.05, "ωB97M-V": -2.02}, {"member": "hfac", "note": "F* + Hhfac → hfac* + HF. hfac is hexafluoroacetylacetonate. Its starting surface lies 0.1 eV above its lowest form. Its own record lists a doubt.", "r²SCAN+rVV10": -1.43, "HSE06-D3(BJ)": -1.11, "rev-vdW-DF2": -0.98, "RPBE": 0.68, "ωB97M-V": -1.43}], "agreement": {"margin": 0.03, "all methods but RPBE": {"on_each_member's_sign": {"agree": 5, "disagree": 0}, "on_each_pair's_order": {"agree": 7, "disagree": 0, "too_close_to_tell": 3}}, "all methods": {"on_each_member's_sign": {"agree": 0, "disagree": 5}, "on_each_pair's_order": {"agree": 4, "disagree": 3, "too_close_to_tell": 3}}, "HSE06-D3(BJ) against r²SCAN+rVV10": {"on_each_member's_sign": {"agree": 5, "disagree": 0}, "on_each_pair's_order": {"agree": 7, "disagree": 0, "too_close_to_tell": 3}, "mean_difference": 0.142, "mean_absolute_difference_as_percent_of_the_mean_size": 13.4, "mean_absolute_difference_in_changes_between_members_as_percent_of_their_mean_size": 20.8}, "rev-vdW-DF2 against r²SCAN+rVV10": {"on_each_member's_sign": {"agree": 5, "disagree": 0}, "on_each_pair's_order": {"agree": 9, "disagree": 0, "too_close_to_tell": 1}, "mean_difference": 0.288, "mean_absolute_difference_as_percent_of_the_mean_size": 27.2, "mean_absolute_difference_in_changes_between_members_as_percent_of_their_mean_size": 20.2}, "ωB97M-V against r²SCAN+rVV10": {"on_each_member's_sign": {"agree": 5, "disagree": 0}, "on_each_pair's_order": {"agree": 7, "disagree": 0, "too_close_to_tell": 3}, "mean_difference": 0.034, "mean_absolute_difference_as_percent_of_the_mean_size": 5.9, "mean_absolute_difference_in_changes_between_members_as_percent_of_their_mean_size": 13.4}, "RPBE against r²SCAN+rVV10": {"on_each_member's_sign": {"agree": 0, "disagree": 5}, "on_each_pair's_order": {"agree": 6, "disagree": 3, "too_close_to_tell": 1}, "mean_difference": 1.38, "mean_absolute_difference_as_percent_of_the_mean_size": 130.1, "mean_absolute_difference_in_changes_between_members_as_percent_of_their_mean_size": 99.1}}}, {"quantity": "the reaction energy, in eV", "methods_and_checks": ["A model of a step in thermal atomic layer etching. Materials and reagents are varied systematically, so this pair needn't be a known or workable etch. A star marks what is bound to the surface. Each gas is the one written molecule, though some would condense or form dimers, as those of Al and Ga do strongly. Plane-wave PAW DFT on slabs in the DFT code, with no zero-point terms. A learned potential proposed the structures, r²SCAN+rVV10 converged them, and any other method is a single point on those. This sort missed our check against the temperatures at which chlorosilanes begin to exchange Cl for F on fluoride powders, which tests only an order. Over 14 cases, the path's highest point over the free reagent in r²SCAN+rVV10 put 16 of 22 like pairs (73%) in the measured order, where the mark was 75% and chance gives 50%. No other reagent or sort of surface was tested. Si(CH₃)₄, which doesn't react, lay above SiCl₄ on 5 of the 5 fluorides that have both values, where the mark was 5 of 6. No single step's measured barrier was found. RPBE has no dispersion term, so can put a state that dispersion binds, as it does a large adsorbed molecule, far too high. The methods' agreement is therefore also counted without it. A search with twice the effort and another seed led DFT to a highest saddle or a product over 0.1 eV lower in 8 of 28 repeated cases (by up to 1.19 eV), and to another sort of outcome in 3. On bare oxides alone, it found a lower one in 4 of 7. "], "members": [{"member": "Br", "note": "F* + HBr → Br* + HF. The surfaces before and after are each in the lowest form that was found with the ligand on that atom, and not the path's own. Any moves count from a rebuilt surface, 0.06 eV below the prepared one in r²SCAN+rVV10, in which the Zr atom has 6 F as neighbours. r²SCAN+rVV10 chose those forms, and in rev-vdW-DF2, RPBE and HSE06-D3(BJ) the path's own starting surface is lower, and in RPBE the path's own product is lower. Its own record lists a doubt.", "r²SCAN+rVV10": 0.24, "rev-vdW-DF2": 0.28, "RPBE": 0.33, "HSE06-D3(BJ)": 0.15, "ωB97M-V": 0.29}, {"member": "Cl", "note": "F* + HCl → Cl* + HF. The surfaces before and after are each in the lowest form that was found with the ligand on that atom, and not the path's own. Any moves count from a rebuilt surface, 0.06 eV below the prepared one in r²SCAN+rVV10, in which the Zr atom has 6 F as neighbours. r²SCAN+rVV10 chose those forms, and in rev-vdW-DF2, RPBE and HSE06-D3(BJ) the path's own starting surface is lower, and in RPBE the path's own product is lower. Its own record lists a doubt.", "r²SCAN+rVV10": 0.25, "rev-vdW-DF2": 0.28, "RPBE": 0.33, "HSE06-D3(BJ)": 0.18, "ωB97M-V": 0.28}, {"member": "I", "note": "F* + HI → I* + HF. The surfaces before and after are each in the lowest form that was found with the ligand on that atom, and not the path's own. In that form, 1 of the surface's own F has gone to a new site, and that state's energy includes this, on which the methods can differ much. Any moves count from a rebuilt surface, 0.06 eV below the prepared one in r²SCAN+rVV10, in which the Zr atom has 6 F as neighbours. r²SCAN+rVV10 chose those forms, and in rev-vdW-DF2, RPBE and HSE06-D3(BJ) the path's own starting surface is lower, and in RPBE the path's own product is lower. Its own record lists a doubt. In the surface's settled form a ligand bridges two atoms.", "r²SCAN+rVV10": 0.28, "rev-vdW-DF2": 0.24, "RPBE": 0.24, "HSE06-D3(BJ)": 0.03, "ωB97M-V": 0.31}, {"member": "acac", "note": "F* + Hacac → acac* + HF. acac is acetylacetonate. The surfaces before and after are each in the lowest form that was found with the ligand on that atom, and not the path's own. In that form the metal atom has moved by 1.7 Å, and the value includes that. Any moves count from a rebuilt surface, 0.06 eV below the prepared one in r²SCAN+rVV10, in which the Zr atom has 6 F as neighbours. r²SCAN+rVV10 chose those forms, and in rev-vdW-DF2, RPBE and HSE06-D3(BJ) the path's own starting surface is lower. Its own record lists a doubt.", "r²SCAN+rVV10": -0.83, "rev-vdW-DF2": -1.04, "RPBE": -1.32, "HSE06-D3(BJ)": -1.17, "ωB97M-V": -0.9}, {"member": "hfac", "note": "F* + Hhfac → hfac* + HF. hfac is hexafluoroacetylacetonate. The surfaces before and after are each in the lowest form that was found with the ligand on that atom, and not the path's own. Any moves count from a rebuilt surface, 0.06 eV below the prepared one in r²SCAN+rVV10, in which the Zr atom has 6 F as neighbours. r²SCAN+rVV10 chose those forms, and in rev-vdW-DF2, RPBE and HSE06-D3(BJ) the path's own starting surface is lower. Its own record lists a doubt.", "r²SCAN+rVV10": -0.49, "rev-vdW-DF2": -0.49, "RPBE": -0.37, "HSE06-D3(BJ)": -0.62, "ωB97M-V": -0.53}], "agreement": {"margin": 0.03, "all methods but RPBE": {"on_each_member's_sign": {"agree": 4, "disagree": 0, "too_close_to_tell": 1}, "on_each_pair's_order": {"agree": 7, "disagree": 1, "too_close_to_tell": 2}}, "all methods": {"on_each_member's_sign": {"agree": 4, "disagree": 0, "too_close_to_tell": 1}, "on_each_pair's_order": {"agree": 7, "disagree": 1, "too_close_to_tell": 2}}, "rev-vdW-DF2 against r²SCAN+rVV10": {"on_each_member's_sign": {"agree": 5, "disagree": 0}, "on_each_pair's_order": {"agree": 7, "disagree": 1, "too_close_to_tell": 2}, "mean_difference": -0.036, "mean_absolute_difference_as_percent_of_the_mean_size": 15.3, "mean_absolute_difference_in_changes_between_members_as_percent_of_their_mean_size": 19.3}, "HSE06-D3(BJ) against r²SCAN+rVV10": {"on_each_member's_sign": {"agree": 4, "disagree": 0, "too_close_to_tell": 1}, "on_each_pair's_order": {"agree": 7, "disagree": 1, "too_close_to_tell": 2}, "mean_difference": -0.176, "mean_absolute_difference_as_percent_of_the_mean_size": 42.1, "mean_absolute_difference_in_changes_between_members_as_percent_of_their_mean_size": 23.6}, "ωB97M-V against r²SCAN+rVV10": {"on_each_member's_sign": {"agree": 5, "disagree": 0}, "on_each_pair's_order": {"agree": 7, "disagree": 0, "too_close_to_tell": 3}, "mean_difference": 0.0, "mean_absolute_difference_as_percent_of_the_mean_size": 10.5, "mean_absolute_difference_in_changes_between_members_as_percent_of_their_mean_size": 10.5}, "RPBE against r²SCAN+rVV10": {"on_each_member's_sign": {"agree": 5, "disagree": 0}, "on_each_pair's_order": {"agree": 7, "disagree": 1, "too_close_to_tell": 2}, "mean_difference": -0.048, "mean_absolute_difference_as_percent_of_the_mean_size": 39.2, "mean_absolute_difference_in_changes_between_members_as_percent_of_their_mean_size": 45.6}}}]}